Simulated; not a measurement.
{"formula": "Sr2Ru2CP2", "space_group": "C2/m", "property": "Mössbauer parameters", "of": {"nucleus": "99Ru"}, "method": {"name": "r²SCAN", "program": "dft", "known_error": "In our tests its isomer shifts missed 11 measured ones by 0.06 mm/s on average, of a range of 1.9."}, "notes": ["The parameters are for atoms at rest. Velocities are for the γ ray of 89.4 keV. The coupling is eQVzz, for the excited level's tabulated quadrupole moment Q of +231 mb (Stone, IAEA, INDC(NDS)-0833, 2021).", "The isomer shift is against Ru metal, from the density at the nucleus by a straight line that is fitted to the measured shifts of 11 sites. Four of those are complex ions, which we calculated in salts of our own choice. We haven't compared this nucleus's calculated couplings with measured ones.", "Where the asymmetry is near 1, the signs and Vzz's axis say little."], "structure": {"cell": {"a": 11.229, "b": 3.987, "c": 7.14, "beta": 123.79}, "sites": [["Sr", "4i", 0.4376, 0, 0.6805], ["Ru", "4i", 0.1871, 0, 0.0698], ["C", "2a", 0, 0, 0], ["P", "4i", 0.1928, 0, 0.7466]], "relaxed_in": "r²SCAN", "starting_structure": "a calculated one from the Alexandria database"}, "values": {"sites": {"Ru": {"isomer_shift_mm_per_s": -0.14, "quadrupole_coupling_mm_per_s": 0.14, "Vzz_1e21_V_per_m2": 1.87, "asymmetry": 0.86, "Vzz_axis": "at 49° to its shortest bond (to C)"}}}, "ground_state": {"method": "r²SCAN", "program": "dft", "energy_above_hull_meV_per_atom": 30, "magnetic_order": "none"}, "notes_on_the_results": {"notes": ["By Löwdin's projections, Ru's d orbitals hold 7.28 electrons, and dxy + dx²−y² − (dxz + dyz)/2 − dz² is −0.04, with z along the axis of Vzz. These counts move charge from anions to cations, so they compare only between sites with like neighbours, and to about 0.03 electron. A positive imbalance makes Vzz more positive, but uneven p orbitals, which aren't counted, often outweigh it."]}, "run_times": {"this_property": ["r²SCAN single point with electric field gradients, 2 runs (7 atoms): 16 s (1,536 k-points) and 28 s (3,267 k-points) on 16 vCPUs (AMD EPYC).", "r²SCAN single point (7 atoms, 720 k-points): 9 s on 16 vCPUs (AMD EPYC).", "Together these used 14 vCPU-minutes."]}}